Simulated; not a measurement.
{"formula": "K2CaI2Cl2", "space_group": "I4/mmm", "property": "refractive index and optical absorption", "method": {"name": "r²SCAN+rVV10 by independent particles, moved to HSE06's gap, without excitons, local fields, phonons or spin–orbit coupling", "program": "dft", "known_error": "In our tests on 54 crystals with direct gaps over 1.2 eV, it missed the refractive index measured below the gap by 3% on average, while Abbe numbers were about a quarter too high, and absorption near the edge was often only half the measured."}, "notes": ["If p, d or f levels of I form a band edge, spin–orbit coupling mixes them, which can shrink the spread between polarisations.", "The onsets rest on HSE06's gap, which is too narrow in such halides, and leave out excitons, which lower a real edge and so take back part of that error. In our tests on five, that gap lay from 1.5 eV under the measured edge of absorption to 0.3 above it.", "The remaining notes are on the crystal's structure and ground state.", "The gap of a halide in r²SCAN+rVV10 is typically 25 to 35% too narrow, by our tests.", "With spin–orbit coupling a gap in r²SCAN+rVV10 is usually too narrow, so it needn't be nearer the real one than the gap without."], "caution": "Some of these results are doubtful; see the notes after them.", "structure": {"cell": {"a": 5.276, "c": 17.894}, "sites": [["K", "4e", 0, 0, 0.3683], ["Ca", "2a", 0, 0, 0], ["I", "4e", 0, 0, 0.1726], ["Cl", "4c", 0, 0.5, 0]], "relaxed_in": "r²SCAN+rVV10", "starting_structure": "a calculated one from the Alexandria database"}, "values": {"refractive_index_at_long_wavelengths": 1.74, "electronic_permittivity": 3.02, "refractive_index_at_589_nm": 1.77, "refractive_index_at_589_nm_by_polarisation": {"across c": 1.76, "along c": 1.8}, "birefringence_at_long_wavelengths": 0.034, "birefringence_at_589_nm": 0.039, "abbe_number": 29, "onset_of_direct_absorption_at_1_per_μm_eV": 5.15, "onset_above_band_gap_eV": 0.04, "onset_of_direct_absorption_at_10_per_μm_eV": 5.62, "direct_absorption_at_589_nm_per_μm": 0, "efficiency_of_an_ideal_solar_cell_0.5_μm_thick_by_direct_absorption_percent": 0.0}, "ground_state": {"method": "r²SCAN+rVV10", "program": "dft", "energy_above_hull_meV_per_atom": 19, "magnetic_order": "none"}, "notes_on_the_results": {"notes": ["Every transition is moved up by 0.44 eV, which makes the least direct gap 5.10 eV, as in HSE06. That is also its band gap.", "The transition across r²SCAN+rVV10's least direct gap, at Γ, is allowed: its Kane energy 2|p|²/m is 4.20 eV, as a mean over polarisations (6.3 across c and 0.00 along c). That is summed over the 2 transitions within about 0.03 eV of the lowest.", "Some polarisation reaches 1 per μm at 5.12 eV, and at 5.32 eV all of them do, a spread of 0.19 eV. By axis, it is first reached at 5.12 eV across c and 5.32 eV along c.", "Up to 12 eV, the mean ε₂, smoothed by 0.1 eV, has peaks of 5.3 at 7.4 eV and 3.0 at 10.0 eV.", "Spin–orbit coupling, which is left out, narrows the least direct gap by 0.33 eV, and may move the onsets by as much."]}, "run_times": {"this_property": ["HSE06 single point with band energies (7 atoms, 32 k-points, bands at 2 k-points): 14 s on 16 vCPUs (Intel Xeon).", "r²SCAN+rVV10 single point with independent-particle optics (7 atoms, 64 k-points, 86 bands, k·p interpolation between the k-points): 40 s on 4 vCPUs (Intel Xeon).", "r²SCAN+rVV10 single point with independent-particle optics (7 atoms, 64 k-points, 1 k-point for the optics, 29 empty bands): 22 s on 4 vCPUs (Intel Xeon).", "Together these used 7.9 vCPU-minutes."]}}